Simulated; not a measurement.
{"formula": "Ag6MnF12", "space_group": "R-3", "property": "surface energy and work function", "of": {"face": "(1 1 -2 0)", "termination": "AgF, with AgF at 0.81 Å and F at 0.96 Å beneath it as cut"}, "method": {"name": "r²SCAN on a slab", "program": "dft", "known_error": "In our r²SCAN tests on four faces of Fe and Ni, work functions were 0.25 to 1.0 eV too low, and Fe's mean surface energy matched measurement; other magnets' are untested."}, "notes": ["The slab was started in the crystal's magnetic order, and no other was tried at the face.", "The surface stress is rough: in our test on one face of a metal, it went from 0.8 to 1.9 N/m with the mesh and the thickness.", "The moments are sizes, for each element's outermost atoms, however deep those lie. Each is within a sphere whose radius is about 0.4 of its atom's shortest bond, so a change in that bond at the face changes the value by that alone.", "The slab's atoms weren't shaken in DFT, so any distortion that orders the orbitals at the face may have been missed. In our tests with a U on six faces whose ions have a choice of orbitals, shaking lowered two surface energies, by 12 and 23%.", "The slab is bare and stoichiometric. A learned potential (PET-OMat) chose its cut and starting positions, from which r²SCAN relaxed it. A reconstruction may have been missed, and no other thickness was tried.", "The remaining notes are on the crystal's structure and ground state.", "Without a U, r²SCAN can turn an insulating oxide or halide with moments into a metal.", "r²SCAN can give a metal moments that are too large, or that the real one lacks, and can choose the wrong order."], "caution": "Some of these results are doubtful; see the notes after them.", "values": {"surface_energy_J_per_m2": 0.3, "work_function_eV": 6.34, "tensile_surface_stress_averaged_over_directions_N_per_m": -0.1, "outer_atoms_move_out_from_slab_middle_A": {"Ag": -1.06, "F": -0.55}, "moment_within_spheres_of_topmost_atoms_μB": {"Mn": 2.46}, "their_moment_within_spheres_in_the_crystal_μB": {"Mn": 2.51}}, "structure": {"cell": {"a": 10.011, "c": 9.545}, "sites": [["Ag", "18f", 0.0435, 0.2477, 0.6528], ["Mn", "3a", 0, 0, 0], ["F", "18f", 0.0225, 0.2341, 0.3998], ["F", "18f", 0.0561, 0.1703, 0.8921]], "relaxed_in": "r²SCAN", "starting_structure": "a calculated one from the Alexandria database", "slab": {"atoms": 57, "thickness_A": 15.0, "surface_cell": {"a": 6.6, "b": 8.6, "gamma": 103.4}}}, "ground_state": {"method": "r²SCAN", "program": "dft", "energy_above_hull_meV_per_atom": 7, "magnetic_order": "ferromagnetic"}, "notes_on_the_results": {"notes": ["Relaxing moves Ag atoms by up to 1.1 Å, so the values are of a face that has rearranged, and may no longer end as it was cut.", "The atoms of so soft a crystal can stay where the learned potential left them, with forces under the limit, so the outer atoms' moves are unsure.", "The cut breaks 7.3 Ag–F (2.18 Å) bonds per nm², besides 14.5 Ag–F (2.68 to 2.81 Å) contacts, for the two new faces together.", "In r²SCAN+U (U = 1.7 eV on Mn) the crystal is a metal. Here it's relaxed and cut without the U, which our slabs keep only for closed shells, or for magnets with a clear gap. The slab's d or f electrons may still have settled in other orbitals than the crystal's, which isn't checked directly.", "The remaining notes are on the crystal's structure and ground state.", "The ground state's Fermi level lies about 0.3 eV below a gap of about 1.1 eV, with 2 holes between them for every 19 atoms."]}, "run_times": {"this_property": ["The learned potential PET-OMat, first guess at the structure, which DFT may not use (19 atoms): 18 s on 4 vCPUs (AMD EPYC).", "The learned potential PET-OMat, screening and relaxations of candidate slabs, 4 runs: from 70 s (at most 96 atoms, 1 face) to 4.3 min (at most 96 atoms, 12 faces) on 16 vCPUs, summing to 11 min.", "r²SCAN relaxation in a fixed cell, 3 runs (spin-polarised, cell with vacuum): from 83 s (76 atoms, 16 k-points, 7 steps) to 4.9 min (57 atoms, 30 k-points, 9 steps) on 16 vCPUs, summing to 8.4 min.", "r²SCAN single point, 6 runs (spin-polarised): from 94 s (76 atoms, 36 k-points, cell with vacuum) to 4.3 min (38 atoms, 81 k-points, cell with vacuum) on 16 vCPUs, summing to 17 min.", "Together these used 9.6 vCPU-hours.", "These runs were for 3 cuts of its faces together."]}}